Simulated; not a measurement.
{"formula": "PbZrO3", "space_group": "Pnma", "property": "refractive index and optical absorption", "method": {"name": "r²SCAN with spin–orbit coupling, by independent particles, with the shift that would give HSE06's gap without the coupling, and without excitons, local fields or phonons", "program": "dft", "known_error": "In our tests it missed 15 measured gaps of compounds of Tl, Pb or Bi by 0.4 eV on average, mostly too low, and eight refractive indices were 4% too high."}, "notes": ["Each transition is smeared by 0.1 eV, which limits how well an onset is placed.", "The remaining notes are on the crystal's structure and ground state.", "The gap in r²SCAN is typically 20 to 30% too narrow, by our tests.", "With spin–orbit coupling a gap in r²SCAN is usually too narrow, so it needn't be nearer the real one than the gap without."], "caution": "The crystal's structure or ground state is in some doubt; see the notes after the results.", "values": {"refractive_index_at_long_wavelengths": 2.41, "electronic_permittivity": 5.83, "refractive_index_at_589_nm": 2.53, "refractive_index_at_589_nm_by_polarisation": {"along a": 2.51, "along b": 2.53, "along c": 2.54}, "birefringence_at_long_wavelengths": 0.029, "birefringence_at_589_nm": 0.032, "abbe_number": 17, "onset_of_direct_absorption_at_1_per_μm_eV": 3.44, "onset_above_band_gap_eV": 0.08, "onset_of_direct_absorption_at_10_per_μm_eV": 3.99, "direct_absorption_at_589_nm_per_μm": 0, "efficiency_of_an_ideal_solar_cell_0.5_μm_thick_by_direct_absorption_percent": 1.5}, "measured": ["Measured on PbZrO3 (Pbam): electronic permittivity 4.8.", "Measured on PbZrO3 (Pbam): refractive index 2.2 (at 589 nm, greatest principal value).", "Measured on PbZrO3 (Pbam): refractive index 2.18 (at 589 nm, middle principal value).", "Measured on PbZrO3 (Pbam): refractive index 2.16 (at 589 nm, least principal value)."], "structure": {"cell": {"a": 5.853, "b": 8.255, "c": 5.847}, "sites": [["Pb", "4c", 0.0132, 0.25, 0.4924], ["Zr", "4a", 0, 0, 0], ["O", "4c", 0.4916, 0.25, 0.5703], ["O", "8d", 0.2177, 0.5379, 0.7173]], "relaxed_in": "r²SCAN", "starting_structure": "a calculated one from the Materials Project"}, "ground_state": {"method": "r²SCAN", "program": "dft", "energy_above_hull_meV_per_atom": 46, "magnetic_order": "none"}, "notes_on_the_results": {"notes": ["Every transition is moved up by 0.59 eV, which without the coupling would make the least direct gap 3.72 eV, as in HSE06. The coupling narrows r²SCAN's least direct gap by 0.33 eV, to 2.79 eV, which the shift makes 3.38 eV. It narrows r²SCAN's band gap by 0.33 eV, and the same change turns the 3.69 eV in HSE06 into 3.36 eV.", "Some polarisation reaches 1 per μm at 3.38 eV, and at 3.54 eV all of them do, a spread of 0.16 eV. By axis, it is first reached at 3.54 eV along a, 3.38 eV along b and 3.54 eV along c.", "Up to 10 eV, the mean ε₂, smoothed, has peaks of 9.3 at 5.6 eV, 8.9 at 7.1 eV and 7.6 at 8.1 eV.", "Without the coupling, by the same functional and shift, absorption would reach 1 per μm at 3.79 eV, which is 0.10 eV above its band gap of 3.69 eV; the spread between polarisations would be 0.24 eV; the index at 589 nm would be 2.46; the Abbe number would be 20.6; a film's efficiency would be 0.3%.", "The remaining notes are on the crystal's structure and ground state.", "Another structure of this formula, a measured one (COD 2003071) in space group Pbam, lies 12 meV per atom below the crystal."]}, "run_times": {"this_property": ["r²SCAN single point (20 atoms, 36 k-points): 8 s on 4 vCPUs (AMD EPYC).", "HSE06 single point with band energies (20 atoms, 24 k-points, bands at 3 k-points): 20 s on 16 vCPUs (AMD EPYC).", "r²SCAN+SOC single point with band energies (20 atoms, 36 k-points, with a search for the band edges over many further k-points): 16 s on 16 vCPUs (AMD EPYC).", "r²SCAN+SOC single point with independent-particle optics (20 atoms, 64 k-points, 1,728-point k-mesh for the optics, 162 empty bands): 32 min on 32 vCPUs (AMD EPYC).", "r²SCAN single point with independent-particle optics (20 atoms, 64 k-points, 1,728-point k-mesh for the optics, 81 empty bands): 2.5 min on 16 vCPUs (AMD EPYC).", "r²SCAN single point with independent-particle optics (20 atoms, 72 k-points, 81 empty bands): 8.7 min on 4 vCPUs (AMD EPYC).", "Together these used 19 vCPU-hours."]}}